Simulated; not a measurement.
{"formula": "Li3V2O2(PO4)2", "space_group": "P-1", "property": "relaxed structure and formation energy", "method": {"name": "r²SCAN+U (U = 1 eV on V)", "program": "dft", "known_error": "On oxides and halides with a U in our tests, it missed measured formation enthalpies by 0.03 eV per atom and volumes by 1% on average. Its competing phases and elements may have used any of our builds. Put on one zero, their energies agreed within 0.13 meV per atom in nine of ten, but about one magnetic run in fifty ended in another state."}, "notes": ["A learned potential took the relaxation's first steps, and DFT finished it. No distortion of lower symmetry was looked for, except any that an order of spins or orbitals brings, so the crystal may be unstable against one.", "The hull is built from a list of measured and predicted phases of these elements, in the same method. Most of those were relaxed by a learned potential and then loosely by DFT, which in a few left the potential's cell as it was.", "The energies of the metals with a U, and of O₂, F₂ and Cl₂, each have a shift that is fitted to measured formation enthalpies.", "A label such as Li1 counts that element's sites, in the structure's order.", "The formation energy is relative to bcc Li, V's fitted energy, black P (measured enthalpies usually start from red P or else from white P, which lies higher) and O₂'s fitted energy.", "Our list of phases has no other structure of this formula, so none was compared.", "In our tests on oxides, the gap in r²SCAN with a U missed measured ones by 0.5 eV on average, and was about as often too wide as too narrow.", "r²SCAN+U can choose the wrong magnetic order, or give one to a crystal that really has none."], "caution": "Some of these results are doubtful; see the notes after them.", "structure": {"cell": {"a": 5.207, "b": 5.24, "c": 6.958, "alpha": 106.31, "beta": 107.78, "gamma": 96.33}, "sites": [["Li", "1a", 0, 0, 0], ["Li", "2i", 0.2784, 0.4057, 0.3293], ["V", "1d", 0.5, 0, 0], ["V", "1f", 0.5, 0, 0.5], ["P", "2i", 0.1614, 0.3752, 0.7435], ["O", "2i", 0.1363, 0.7423, 0.4123], ["O", "2i", 0.172, 0.6822, 0.843], ["O", "2i", 0.2339, 0.2411, 0.9164], ["O", "2i", 0.3652, 0.3418, 0.62], ["O", "2i", 0.3877, 0.0555, 0.2462]], "relaxed_in": "r²SCAN+U (U = 1 eV on V)", "before_relaxation": {"source": "a calculated one from the Open Quantum Materials Database", "space_group": "P-1", "cell": {"a": 5.214, "b": 5.236, "c": 6.957, "alpha": 106.91, "beta": 107.61, "gamma": 96.05}, "sites": [["Li", "1a", 0, 0, 0], ["Li", "2i", 0.2775, 0.407, 0.3271], ["V", "1d", 0.5, 0, 0], ["V", "1f", 0.5, 0, 0.5], ["P", "2i", 0.1599, 0.3765, 0.7444], ["O", "2i", 0.1356, 0.7451, 0.4155], ["O", "2i", 0.1645, 0.6855, 0.8415], ["O", "2i", 0.2333, 0.2475, 0.9207], ["O", "2i", 0.3678, 0.3453, 0.6228], ["O", "2i", 0.3812, 0.0566, 0.2462]]}}, "values": {"formation_energy_eV_per_atom": -2.578, "energy_above_hull_meV_per_atom": 24, "band_gap_eV": 0.69, "gap_is_direct": false, "least_direct_gap_eV": 1.0, "density_g_per_cm3": 3.38, "volume_Å3_per_atom": 9.97, "magnetic_order": "ferromagnetic", "kind_of_order_is_decided_in_this_method": false, "net_moment_μB_per_formula_unit": 3.0, "dimensions_of_bonding": 3, "is_polar": false, "nearest_neighbours_Å": {"P–O": 1.53, "V–O": 1.8, "Li–O": 1.97}, "neighbours": {"Li1": "6 O (2 at 1.98, 2 at 2.14 and 2 at 2.16 Å) [LiO₆ octahedron, angles 79 to 101°]", "Li2": "6 O (5 at 1.97 to 2.21 and 1 at 2.69 Å) and 2 Li at 2.53 and 2.60 Å", "V1": "6 O (2 at 1.93, 2 at 2.02 and 2 at 2.04 Å) [VO₆ octahedron, angles 85 to 95°]", "V2": "6 O (2 at 1.80, 2 at 2.01 and 2 at 2.05 Å) [VO₆ octahedron, uneven bonds, angles 85 to 95°]", "P": "4 O (2 at 1.53 and 2 at 1.55 Å)", "O1": "1 P at 1.53 Å, 1 Li at 1.99 Å and 1 V at 2.01 Å", "O2 and O4": "1 P at 1.55 Å, 1 V at 2.02 to 2.05 Å and 2 Li at 2.03 to 2.21 Å", "O3": "1 P at 1.53 Å, 2 Li at 1.98 and 2.69 Å and 1 V at 2.04 Å", "O5": "2 V at 1.80 and 1.93 Å and 2 Li at 1.97 and 2.14 Å"}, "shortest_distances_of_other_pairs_Å": {"Li–V": 2.6, "Li–P": 2.65, "V–V": 3.48}, "lowest_mixture_of_other_formulas": [{"formula": "Li3PO4", "space_group": "Pmn2_1", "share_of_atoms": 0.353, "formation_energy_eV_per_atom": -2.662, "structure_is_from": "the Materials Project"}, {"formula": "LiVO(PO4)", "space_group": "Pnma", "share_of_atoms": 0.353, "formation_energy_eV_per_atom": -2.584, "structure_is_from": "the Materials Project"}, {"formula": "VPO4", "space_group": "Cmcm", "share_of_atoms": 0.176, "formation_energy_eV_per_atom": -2.574, "structure_is_from": "the Materials Project"}, {"formula": "V3O5", "space_group": "P-1", "share_of_atoms": 0.118, "formation_energy_eV_per_atom": -2.519, "structure_is_from": "the Materials Project"}], "energy_above_that_mixture_meV_per_atom": 24}, "notes_on_the_results": {"notes": ["Through its 6 O, Li1 shares faces with 2 Li and 2 V, and corners with 2 V and 4 P. Through its 6 O, Li2 shares a face with 1 Li, edges with 1 Li, 3 V and 1 P, and corners with 1 V and 3 P. Through its 6 O, V1 shares faces with 2 Li, edges with 2 Li, and corners with 2 Li, 2 V (V–O–V 138°) and 4 P. Through its 6 O, V2 shares edges with 4 Li, and corners with 2 Li, 2 V (V–O–V 138°) and 4 P. Through its 4 O, P shares an edge with 1 Li, and corners with 5 Li and 4 V.", "The magnetic order is undecided, since the lowest states are too close to rank with confidence.", "The gap depends on the order: in r²SCAN+U and on the same k-points, another state, with opposed spins and no net moment, has a gap that is 0.07 eV wider.", "Occupations of the d shells' natural orbitals, out of 1 for each spin, with U = 1 eV on V: V1, majority 0.98, 0.94, 0.27, 0.20, 0.15 and minority 0.23, 0.19, 0.11, 0.08, 0.06; V2, majority 0.99, 0.38, 0.31, 0.27, 0.22 and minority 0.31, 0.22, 0.19, 0.17, 0.08.", "The electrons with a U may settle in several states, and this is the lowest that a search found in this cell.", "The band gap is indirect, from the zone-boundary point k = (0, 0, 0.5) to the zone-boundary point k = (0, 0.5, 0). Both edges of the gap belong to the majority spin. The least direct gap within one spin lies at the zone-boundary point k = (0, 0, 0.5). Here k is in the reciprocal axes of the conventional cell."]}, "run_times": {"relaxation_and_ground_state": ["The learned potential PET-OMat, first guess at the structure, which DFT may not use (17 atoms): 8 s on 4 vCPUs (AMD EPYC).", "r²SCAN+U single point, 30 runs (spin-polarised): from 6 s (17 atoms, 96 k-points, light settings) to 2.5 min (68 atoms, 96 k-points) on 16 vCPUs, summing to 17 min.", "r²SCAN+U single point, 3 runs (17 atoms, light settings): from 8 s (84 k-points) to 20 s (45 k-points, spin-polarised) on 4 vCPUs, summing to 47 s.", "r²SCAN+U search for the lowest filling of the orbitals, 2 runs (17 atoms, 18 k-points, spin-polarised, light settings): 22 s to 1.9 min each on 4 vCPUs.", "r²SCAN+U relaxation, 6 runs (spin-polarised): from 44 s (17 atoms, 120 k-points, 6 steps) to 2.3 min (68 atoms, 16 k-points, 9 steps) on 16 vCPUs, summing to 7.4 min.", "r²SCAN+U single point with band energies, 2 runs (17 atoms, 384 k-points, spin-polarised): 24 s (bands at 52 k-points) and 27 s (bands at 385 k-points) on 16 vCPUs.", "Together these used 7.0 vCPU-hours."]}}